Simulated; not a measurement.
{"formula": "Fe6GaGe", "space_group": "P4/mmm", "property": "magnetic moments under pressure", "method": {"name": "r²SCAN, from cells of slightly less and more volume with the shape and atoms relaxed, at 0 K", "program": "dft", "known_error": "In our tests of r²SCAN on three strongly magnetic metals, the net moment's fall with pressure was within 12% of the measured one in two of them, but three times too small in YFe₂, and in 29 crystals whose d ln m/d ln V was 1 or more, another meta-GGA found no magnetic order in half, and typically differed by a factor of two in the rest."}, "notes": ["The remaining notes are on the crystal's structure and ground state.", "r²SCAN can give a metal moments that are too large, or that the real one lacks, and can choose the wrong order."], "caution": "The crystal's structure or ground state is in some doubt; see the notes after the results.", "structure": {"cell": {"a": 3.649, "c": 7.276}, "sites": [["Fe", "1a", 0, 0, 0], ["Fe", "1b", 0, 0, 0.5], ["Fe", "4i", 0, 0.5, 0.2503], ["Ga", "1c", 0.5, 0.5, 0], ["Ge", "1d", 0.5, 0.5, 0.5]], "relaxed_in": "r²SCAN", "starting_structure": "a guess, made by putting other elements into another crystal's structure, and relaxing or resizing it with learned potentials"}, "values": {"log_moment_slope_with_log_volume": 0.77, "hydrostatic_bulk_modulus_GPa": 160}, "ground_state": {"method": "r²SCAN", "program": "dft", "energy_above_hull_meV_per_atom": 0, "magnetic_order": "ferromagnetic"}, "notes_on_the_results": {"notes": ["With 2% less and more volume (steps of 0.02 in ln V), and the shape and atoms relaxed, in the same magnetic order, the pressure changes by +3.37 and −3.05 GPa, which is a bulk modulus of 160 GPa. Each 1% of volume changes a by 0.34% and c by 0.31%.", "The integral of the spin density's size, which is 2.11 μB per atom, changes by −1.55% when squeezed and by +1.52% when stretched, so d ln m/d ln V is 0.77. The net moment changes by −0.188 and +0.190 μB per formula unit.", "The remaining notes are on the crystal's structure and ground state.", "Learned potentials relaxed some other structures of this formula and put them higher, and DFT didn't calculate them, so one may still be lower."]}, "run_times": {"this_property": ["r²SCAN relaxation in a fixed cell, 5 runs (8 atoms, 968 k-points, spin-polarised): from 11 s (1 step) to 19 s (3 steps) on 16 vCPUs (AMD EPYC), summing to 77 s."]}}